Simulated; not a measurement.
{"formula": "Ba4YbRu3O12", "space_group": "Cm", "property": "magnetic ground state among collinear orders", "method": {"name": "r²SCAN", "program": "dft", "known_error": "On compounds of Ce, Yb and the actinides in our tests, it told rightly whether a magnet has a net moment or is an antiferromagnet in 29 of 41, and gave moments to 30 of 43 that have no magnetic order. Its competing phases and elements may have used any of our builds. Put on one zero, their energies agreed within 0.13 meV per atom in nine of ten, but about one magnetic run in fifty ended in another state."}, "notes": ["The moments are spins alone, and a site's is that within a sphere whose radius is about 0.4 of its atom's shortest bond. That holds only a third to three quarters of a 4d or 5d ion's spin.", "A label such as Ru2 counts that element's sites, in the structure's order.", "The values with spin–orbit coupling rest on a further run, with no atom moved and the spins started along c. All the others leave it out.", "The crystal's structure is within 0.1 Å of space group C2/m.", "r²SCAN binds trivalent Yb too weakly, by about 0.6 eV for each Yb atom beyond its usual error, and divalent YbCl₂ by 0.4, in our tests against measurement. It also puts Yb's filled 4f levels too high, which narrows the gap of a compound of divalent Yb or closes it.", "Beside the open 4f shell of trivalent Ce, Eu or Yb, the gap in r²SCAN usually opens at the 4f levels, and was 4 to 8 times too narrow in our tests on five oxides.", "The magnetic orders were compared without spin–orbit coupling, which is strong on Ru, and can change which is lowest."], "caution": "Some of these results are doubtful; see the notes after them.", "values": {"magnetic_order": "antiferromagnetic", "kind_of_order_is_decided_in_this_method": true, "net_moment_μB_per_formula_unit": 0.0, "site_moments_μB": {"Yb": [0.86, -0.86], "Ru2": [0.67, -0.67], "Ru1": [1.22, -1.22], "Ru3": [1.27, -1.27], "O5": [0.09, -0.09], "O8": [0.05, -0.05], "O4": [0.11, -0.11], "O3": [0.05, -0.05], "O7": [0.14, -0.14], "O6": [0.13, -0.13], "O1": [0.12, -0.12], "O2": [0.1, -0.1]}, "with_spin_orbit": {"sizes_of_spin_moments_μB": {"Yb": 0.79, "Ru": {"from": 0.66, "to": 1.27}}}, "without_it_on_the_same_k_points": {"sizes_of_spin_moments_μB": {"Yb": 0.86, "Ru": {"from": 0.67, "to": 1.27}}}, "list_of_orders": [{"order": "the ground state's order (spins opposed in half of the Ru–Ru pairs at 2.51 Å, 2/3 at 5.71 Å and 1/3 of the Ru–Yb pairs at 4.10 Å)", "energy_meV_per_magnetic_atom": -35}, {"order": "spins opposed in half of the Ru–Ru pairs at 2.51 Å, 1/3 at 5.71 Å and half of the Ru–Yb pairs at 4.10 Å", "energy_meV_per_magnetic_atom": -30}, {"order": "spins opposed in half of the Ru–Ru pairs at 2.51 Å, all at 5.71 Å and half of the Ru–Yb pairs at 4.10 Å", "energy_meV_per_magnetic_atom": -27}, {"order": "spins opposed in all of the Ru–Ru pairs at 2.51 Å, 2/3 at 5.71 Å and 1/3 of the Ru–Yb pairs at 4.10 Å", "energy_meV_per_magnetic_atom": -13.8}, {"order": "spins opposed in all of the Ru–Ru pairs at 2.51 Å, none at 5.71 Å and none of the Ru–Yb pairs at 4.10 Å", "energy_meV_per_magnetic_atom": 0}, {"order": "Ru opposed to Yb (spins opposed in none of the Ru–Ru pairs at 2.51 Å, none at 5.71 Å and all of the Ru–Yb pairs at 4.10 Å)", "energy_meV_per_magnetic_atom": 30}]}, "structure": {"cell": {"a": 10.154, "b": 5.889, "c": 10.242, "beta": 109.96}, "sites": [["Ba", "2a", 0, 0, 0], ["Ba", "2a", 0.1534, 0, 0.4643], ["Ba", "2a", 0.4137, 0, 0.2434], ["Ba", "2a", 0.567, 0, 0.7117], ["Yb", "2a", 0.2835, 0, 0.8555], ["Ru", "2a", 0.6986, 0, 0.0936], ["Ru", "2a", 0.7832, 0, 0.3539], ["Ru", "2a", 0.8682, 0, 0.6173], ["O", "2a", 0.0603, 0, 0.7343], ["O", "2a", 0.5062, 0, 0.9759], ["O", "2a", 0.6691, 0, 0.4764], ["O", "2a", 0.9002, 0, 0.2337], ["O", "4b", 0.1606, 0.2664, 0.2227], ["O", "4b", 0.2483, 0.262, 0.9901], ["O", "4b", 0.3186, 0.2631, 0.721], ["O", "4b", 0.4033, 0.2661, 0.4875]], "relaxed_in": "r²SCAN", "starting_structure": "a guess, made by putting other elements into another crystal's structure, and relaxing or resizing it with learned potentials"}, "ground_state": {"method": "r²SCAN", "program": "dft", "energy_above_hull_meV_per_atom": 0}, "notes_on_the_results": {"notes": ["By their coarse meshes of k-points, the list's energies can be several meV off.", "The crystal's relaxation began in space group R-3m with 20 atoms in the primitive cell, and didn't keep that symmetry.", "Ru spins are parallel out to 2.51 Å, and opposed in all of the Ru2–Ru3 pairs at 2.54 Å. Yb spins are opposed in all of the Yb–Yb pairs at 5.87 Å and in none at 5.89 Å.", "This is the lowest state found from 19 collinear starts. The list's distances and energies, per Yb or Ru atom, are from rougher runs with fewer k-points, on the structure to which parallel spins first relaxed. With the two compared states relaxed and with the full k-points, this state lies 23 meV per Yb or Ru atom below the state that parallel spins led to. Some spins of a parallel start turned over by themselves, so there is no relaxed parallel state to compare with. The list leaves out further states, from −12.0 up.", "The state that parallel spins led to gains 21 meV per Yb or Ru atom on leaving the crystal's symmetry, under which the electrons share a degenerate level's orbitals equally. That comes from filling some of those orbitals rather than others, together with the distortion, and mostly from the filling if the atoms hardly move. The comparison of the orders allows for it.", "The ground state's band edges weren't searched for again with spin–orbit coupling, so its gap with that may be too wide."]}}